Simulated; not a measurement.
{"formula": "CaAuZn4", "space_group": "Cmcm", "property": "Mössbauer parameters", "of": {"nucleus": "197Au"}, "method": {"name": "r²SCAN", "program": "dft", "known_error": "Those of linear gold(I) were 11 to 38% too small, and those of square-planar gold(III) up to 1.9 mm/s off, most of all where the measured one is near zero."}, "notes": ["Spin–orbit coupling is left out, which can move the gradients at and beside Au. In our tests it moved some heavy elements' by next to nothing, and Bi's in Bi₂Se₃ by over half.", "Where the asymmetry is near 1, the signs and Vzz's axis say little.", "The line was fitted to shifts from −1.47 to +2.45 mm/s, so one outside that range may be further off."], "values": {"sites": {"Au": {"isomer_shift_mm_per_s": null, "quadrupole_splitting_mm_per_s": -1.49, "Vzz_1e21_V_per_m2": -12.7, "asymmetry": 0.84, "Vzz_axis": "along b (towards a neighbouring Zn)"}}}, "structure": {"cell": {"a": 4.228, "b": 15.743, "c": 6.615}, "sites": [["Ca", "4c", 0, 0.3769, 0.25], ["Au", "4c", 0, 0.7331, 0.25], ["Zn", "4a", 0, 0, 0], ["Zn", "4c", 0, 0.5674, 0.25], ["Zn", "8f", 0, 0.1648, 0.0598]], "relaxed_in": "r²SCAN", "starting_structure": "a calculated one from the Alexandria database"}, "ground_state": {"method": "r²SCAN", "program": "dft", "energy_above_hull_meV_per_atom": 122, "magnetic_order": "none"}, "notes_on_the_results": {"notes": ["The parameters are for atoms at rest. Velocities are for the γ ray of 77.3 keV. The splitting has the sign of eQVzz, for the ground level's tabulated quadrupole moment Q of +547 mb (Stone, IAEA, INDC(NDS)-0833, 2021).", "At Au the isomer shift comes out as +4.84 mm/s.", "At Au, a coarser mesh of k-points changes the quadrupole splitting by 0.08 mm/s.", "By Löwdin's projections in the DFT code, Au's d orbitals hold 9.75 electrons, and dxy + dx²−y² − (dxz + dyz)/2 − dz² is +0.02, with z along the axis of Vzz. These counts move charge from anions to cations, so they compare only between sites with like neighbours, and to about 0.03 electron. A positive imbalance makes Vzz more positive, but uneven p orbitals, which aren't counted, often outweigh it.", "The isomer shift is against a source in Pt, from the density at the nucleus by a straight line that is fitted to the measured shifts of 12 sites. It misses those by nearly a fifth of their range, so the shift isn't given as a value."]}, "run_times": {"this_property": ["r²SCAN single point with electric field gradients (12 atoms, 800 k-points): 51 s on 4 vCPUs (Intel Xeon).", "r²SCAN single point with electric field gradients on a coarser k-mesh as a check (12 atoms, 384 k-points): 50 s on 4 vCPUs (Intel Xeon).", "r²SCAN single point (12 atoms, 384 k-points): 41 s on 4 vCPUs (Intel Xeon).", "Together these used 9.5 vCPU-minutes."]}}